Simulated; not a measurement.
{"material": "amorphous Sn₆₈In₁₈W₈Zn₆ oxide", "nominal_atomic_percent": {"In": 6.14, "O": 65.87, "Sn": 23.21, "W": 2.73, "Zn": 2.05}, "how_its_cells_were_made": "The learned potential PET-MAD-S 1.6 cooled 6 melts of about 99 atoms (starting temperature 3200 to 3600 K) at 70 to 79 K/ps, with its pressure corrected to DFT's, to 45% of their starting temperature, and then to 300 K in a few ps. VASP, in r²SCAN+rVV10 without spin, then relaxed each glass's atoms and volume at 0 K. Springs kept the hot anions from pairing. So fast a quench leaves more disorder than a real glass has, and the composition may really crystallise or unmix.", "cell": "Number 4 of 6. One cell's values scatter about the glass's.", "atoms_in_the_cell": {"In": 6, "O": 66, "Sn": 23, "W": 3, "Zn": 2}, "structure": {"method": "A learned potential's quench, last relaxed in r²SCAN+rVV10 by our DFT code.", "cubic_cell_side_angstrom": 10.8, "positions_angstrom": {"In": [[9.15, 0.51, 5.8], [7.17, 10.25, 9.58], [5.04, 9.1, 1.05], [3.06, 4.04, 4.41], [8.53, 8.01, 5.94], [6.47, 5.01, 6.44]], "O": [[3.95, 7.66, 9.49], [6.57, 0.48, 2.87], [5.18, 6.79, 7.39], [8.59, 9.47, 4.33], [1.71, 8.32, 3.55], [7.14, 5.76, 2.19], [1.2, 2.82, 9.22], [4.01, 2.32, 9.77], [4.55, 7.2, 1.73], [2.75, 10.7, 4.94], [9.08, 3.95, 9.81], [2.03, 7.3, 0.86], [6.45, 2.94, 1.93], [7.18, 1.25, 5.43], [7.27, 6.12, 8.35], [8.24, 9.21, 1.3], [10.0, 5.11, 4.92], [7.35, 6.55, 4.93], [0.02, 9.16, 0.94], [6.39, 8.26, 10.26], [0.32, 2.06, 1.06], [1.89, 5.6, 5.46], [5.78, 0.11, 0.25], [2.75, 0.62, 8.16], [5.79, 9.49, 5.3], [10.66, 7.9, 5.41], [3.07, 3.28, 7.07], [10.46, 4.92, 7.62], [2.47, 4.75, 0.1], [7.08, 4.08, 4.5], [1.65, 5.25, 2.92], [0.21, 10.18, 7.06], [4.4, 4.87, 2.88], [2.8, 8.46, 6.21], [6.66, 3.27, 10.25], [3.9, 9.93, 2.71], [5.34, 5.59, 10.28], [9.26, 0.5, 2.29], [9.12, 3.88, 2.17], [5.56, 3.58, 7.83], [3.18, 9.81, 0.16], [9.48, 2.39, 4.57], [0.04, 6.93, 9.8], [6.61, 1.16, 8.37], [8.49, 6.23, 0.02], [1.48, 0.22, 2.37], [4.29, 7.21, 4.5], [0.44, 0.04, 9.62], [10.8, 0.16, 4.59], [8.02, 9.85, 6.99], [6.37, 8.56, 2.89], [9.05, 9.45, 9.82], [1.75, 2.52, 3.68], [8.06, 3.76, 7.11], [0.82, 2.62, 6.51], [1.72, 8.54, 8.73], [4.68, 1.23, 6.52], [8.41, 1.16, 10.34], [9.38, 7.56, 7.77], [4.53, 4.92, 5.65], [9.51, 1.66, 7.62], [9.8, 6.76, 2.86], [2.56, 5.76, 8.11], [5.26, 9.73, 8.27], [4.47, 2.24, 4.07], [3.52, 2.07, 1.42]], "Sn": [[2.03, 2.74, 0.18], [3.37, 9.68, 8.93], [9.86, 3.56, 6.23], [3.1, 5.8, 1.7], [9.92, 0.15, 0.37], [10.75, 1.65, 3.12], [3.44, 6.48, 6.39], [6.47, 2.31, 3.86], [9.28, 5.85, 8.96], [0.6, 6.5, 4.12], [0.77, 1.23, 8.01], [8.04, 2.53, 8.82], [4.02, 9.15, 4.62], [1.86, 9.2, 1.66], [2.05, 6.76, 9.71], [10.55, 8.93, 8.7], [7.88, 4.36, 0.7], [1.11, 9.48, 5.31], [8.56, 5.22, 3.55], [5.69, 6.48, 3.29], [3.09, 1.05, 3.23], [6.2, 10.76, 6.7], [5.41, 2.05, 0.48]], "W": [[5.75, 6.88, 9.23], [7.68, 9.86, 2.85], [4.3, 2.36, 7.87]], "Zn": [[1.45, 4.22, 7.77], [9.54, 7.56, 1.03]]}}, "density": {"method": "The volume that VASP's r²SCAN+rVV10 gave after the learned potential's quench.", "known_error": "It was 4% from the measured density (root mean square) in 45 oxide glasses and dense films.", "g_per_cm3": 6.8}, "thermal_conductivity": {"method": "Calculated by the harmonic theory of Allen and Feldman, in r²SCAN+rVV10 without spin, by our plane-wave PAW DFT code. That relaxed the cell's atoms again at its volume, to 0.003 eV/Å, and found its force constants by perturbation theory, at 500 eV and Γ. They were interpolated to 4×4×4 wavevectors, with the long-ranged forces of the Born charges. A mode's diffusivity sums its couplings to the others by the heat flux, and we gave that sum's delta function a Gaussian's standard deviation of 1.1 meV, which is four spacings of the lower half of the modes. The modes have Bose–Einstein statistics, and the structure is frozen at every temperature. Anharmonicity, the long free paths of sound waves, any electrons' heat and a film's interfaces are left out.", "known_error": "It usually reads low, and it failed its check on films. For about 55 bulk oxide glasses at room temperature, it gave a median 0.8 of the measured value, and 0.65 to 1.1 for eight in ten. About a quarter of those were measured as diffusivities, which we multiplied by our own heat capacities. For 19 oxide and nitride films the median was 0.8 too, but that range was 0.5 to 1.6, and it predicted the changes between one laboratory's films no better than assuming none. In–Zn and In–Ga–Zn oxides read 0.45 to 0.75, and no oxide of Hf or Zr could be checked. Other temperatures are nearly unchecked, and the cold values can be much lower still, as Si₃N₄'s was at 100 K.", "at_300_k_w_per_m_k": 0.781, "along_x_y_and_z_at_300_k_w_per_m_k": [0.829, 0.728, 0.785], "by_temperature_w_per_m_k": {"100 K": 0.427, "150 K": 0.569, "200 K": 0.666, "250 K": 0.733, "300 K": 0.781, "400 K": 0.839, "500 K": 0.871, "600 K": 0.89}}, "dielectric_response": {"method": "Perturbation theory in r²SCAN+rVV10 by our DFT code, on a shifted 2×2×2 mesh, with the ions' part from the harmonic modes at Γ. One soft mode can dominate that part in a cell.", "known_error": "These weren't themselves checked against measurements. In 356 oxide cells both constants were a median 2% above those of a method in VASP, whose static constant erred by about 25% against measured oxides. That one was 1.6 to 1.8 times too high for five of nine films with much La or Zr, and only 0.4 to 0.6 of the four highest measured constants, those of Nb₂O₅, SrTa₂O₆, LaLuO₃ and a bismuth borate.", "electronic_dielectric_constant": 4.38, "static_dielectric_constant": 15.4, "mean_born_charges_e": {"In": 3.54, "O": -2.09, "Sn": 4.16, "W": 5.34, "Zn": 2.42}}, "run_times": ["r²SCAN+rVV10 relaxation, perturbation theory with a field and Allen–Feldman sums in our DFT code (100 atoms): 613 s on 16 vCPUs (AMD EPYC)."]}